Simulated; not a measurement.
{"formula": "C3H5BrCuN3S", "space_group": "P2_1/c", "property": "band gap under pressure", "method": {"name": "r²SCAN+rVV10, from cells of slightly less and more volume with the shape and atoms relaxed, at 0 K", "program": "dft", "known_error": "In our tests of r²SCAN on nine mostly stiff crystals without moments, the gap's dE/d ln V was on average 1.0 eV from the measured one and its dE/dP 7 meV per GPa, though a soft crystal's error per GPa can be many times that."}, "notes": ["Its molecules, chains or layers are only weakly bound to one another, so the modulus, and any slope per GPa, is rough.", "The remaining notes are on the crystal's structure and ground state.", "r²SCAN binds monovalent Cu in halides too weakly against divalent Cu and the metal, by 0.3 to 0.5 eV for each Cu atom in our tests against measurement. So it makes the real CuCl, CuBr and CuI unstable, and halides with less Cu too stable.", "r²SCAN+rVV10 puts Cu's and Ag's filled d levels too high, so such a compound's gap is typically 0.6 to 1.1 eV too narrow, and can close."], "caution": "Some of these results are doubtful; see the notes after them.", "values": {"gap_slope_with_pressure_meV_per_GPa": -22.5, "gap_slope_with_log_volume_eV": 0.35, "least_direct_gap_slope_with_log_volume_eV": 0.15, "hydrostatic_bulk_modulus_GPa": 15.5}, "structure": {"cell": {"a": 5.384, "b": 13.117, "c": 10.544, "beta": 113.45}, "sites": [["Cu", "4e", 0.2435, 0.0023, 0.4884], ["C", "4e", 0.2493, 0.7343, 0.251], ["C", "4e", 0.3814, 0.1196, 0.2506], ["C", "4e", 0.4204, 0.1316, 0.052], ["N", "4e", 0.1957, 0.0633, 0.1524], ["N", "4e", 0.2187, 0.0694, 0.0287], ["N", "4e", 0.475, 0.6651, 0.3148], ["H", "4e", 0.0554, 0.0153, 0.1624], ["H", "4e", 0.1046, 0.7002, 0.156], ["H", "4e", 0.1538, 0.7477, 0.323], ["H", "4e", 0.3229, 0.6932, 0.7288], ["H", "4e", 0.4951, 0.1549, 0.9757], ["S", "4e", 0.444, 0.1314, 0.4212], ["Br", "4e", 0.1666, 0.0747, 0.6888]], "relaxed_in": "r²SCAN+rVV10", "starting_structure": "a measured one from the Crystallography Open Database"}, "ground_state": {"method": "r²SCAN+rVV10", "program": "dft", "energy_above_hull_meV_per_atom": 227, "band_gap_eV": 2.47, "magnetic_order": "none"}, "notes_on_the_results": {"notes": ["With 2% less and more volume (steps of 0.02 in ln V), and the shape and atoms relaxed, the pressure changes by +0.33 and −0.29 GPa, which is a bulk modulus of 15.5 GPa. Each 1% of volume changes a by 0.13%, b by 0.59% and c by 0.17%, and the angles too.", "The r²SCAN+rVV10 gap changes by −8 meV when squeezed and by +6 meV when stretched, so dE/d ln V is 0.35 eV and dE/dP is −22.5 meV per GPa.", "The least direct gap changes by −3 meV when squeezed and by +3 meV when stretched, so its dE/d ln V is 0.15 eV and its dE/dP is −9.6 meV per GPa.", "A slope of under 1 eV in the volume is within the method's error, so even its sign is unsure."]}, "run_times": {"this_property": ["r²SCAN+rVV10 relaxation in a fixed cell, 9 runs (56 atoms, 60 k-points): from 30 s (1 step) to 2.0 min (7 steps) on 16 vCPUs, summing to 9.4 min.", "r²SCAN+rVV10 single point with band energies, 3 runs (56 atoms, 20 k-points, bands at 37 k-points): 17 to 20 s each on 16 vCPUs (AMD EPYC), summing to 55 s.", "Together these used 2.7 vCPU-hours."]}}